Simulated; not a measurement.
{"formula": "MnPt3O6", "space_group": "Cmmm", "property": "phonon spectrum", "method": {"name": "harmonic phonons by finite displacements in r²SCAN+U", "program": "The DFT code for the forces and phonopy 4.13 for the interpolation, with our own scripts for the force constants and sums", "known_error": "In our tests of r²SCAN on magnetic insulators, mostly with a U, the highest optical frequency at Γ, without any longitudinal shift, was typically 1% from the measured one and at worst 35% (17 crystals), and the entropy, which lacks the spins' part, up to 22% too low (4)."}, "notes": ["The force constants are from frozen waves at 8 distinct wavevectors, on a superlattice that is at least 12 Å across.", "The LO–TO splitting is from Born charges and ε∞ found by perturbation theory with PBEsol+U, on the crystal as relaxed in PBEsol+U, with a U of 3.9 eV on Mn, so the longitudinal modes and the highest frequency are less sure than the rest.", "The sums over the modes are given whether or not the crystal survives to each temperature, and leave out anharmonicity, thermal expansion and the spins' part.", "An instability between the calculated wavevectors could be missed, as could a weak one to a uniform strain.", "The Debye temperature is that of a Debye spectrum with the same mean frequency, and can lie far from the usual one, which rests on the sound waves.", "The dispersion's lines are in the reciprocal axes of the conventional cell, and run from Γ up to the wave that doubles the primitive cell. A point with * is interpolated, which is least sure for the lowest branches, and can make a real mode imaginary. At ζ = 0 the longitudinal modes have their shift for that direction.", "Wavevectors q are in the reciprocal axes of the conventional cell. After ≡ comes the shortest equivalent one.", "The values leave out spin–orbit coupling.", "The remaining notes are on the crystal's structure and ground state.", "In our tests on oxides of divalent Mn or Ni, the gap in r²SCAN with a U was mostly too narrow, by up to 1.8 eV.", "r²SCAN+U can choose the wrong magnetic order, or give one to a crystal that really has none."], "values": {"has_imaginary_modes": false, "highest_frequency_cm-1": 752, "optical_frequencies_at_gamma_cm-1": [116, 128, 133, 133, 159, 162, 207, 231, 239, 284, 311, 370, 371, 440, 482, 516, 530, 539, 541, 607, 612, 621, 624, 687, 688, 711, 714], "frequencies_at_zone_boundary_cm-1": {"q = (1, 0, 0) ≡ (0, 1, 0)": [51, 74, 108, 112, 125, 135, 149, 152, 157, 171, 203, 207, 313, 352, 355, 433, 436, 461, 461, 546, 554, 570, 576, 581, 596, 632, 668, 695, 712, 736], "q = (1/2, 1/2, 0)": [64, 82, 84, 90, 131, 139, 144, 148, 153, 175, 219, 225, 319, 326, 345, 392, 448, 459, 489, 533, 543, 553, 575, 617, 627, 639, 679, 694, 705, 729], "q = (1, 0, 1/2)": [100, 100, 148, 156, 157, 159, 171, 190, 214, 257, 257, 265, 300, 312, 395, 417, 444, 485, 518, 541, 543, 551, 552, 586, 611, 631, 635, 666, 708, 728], "q = (0, 0, 1/2)": [104, 134, 142, 149, 152, 159, 164, 186, 220, 230, 251, 259, 290, 395, 417, 423, 442, 456, 498, 501, 505, 515, 574, 593, 609, 624, 628, 646, 726, 752], "q = (1/2, 1/2, 1/2)": [111, 117, 131, 149, 161, 165, 167, 185, 201, 240, 255, 258, 302, 361, 416, 418, 442, 466, 478, 508, 512, 552, 574, 584, 625, 633, 636, 650, 720, 741]}, "dispersion_cm-1": {"(ζ, 0, 0)": {"ζ = 0": [0, 0, 0, 128, 129, 133, 133, 159, 162, 207, 231, 239, 284, 311, 370, 371, 440, 482, 518, 530, 539, 541, 612, 621, 624, 638, 687, 688, 713, 714], "ζ = 1/2*": [64, 68, 91, 113, 121, 126, 129, 154, 156, 196, 214, 220, 313, 326, 345, 404, 435, 467, 488, 531, 543, 547, 594, 605, 625, 644, 676, 699, 703, 728], "ζ = 1": [51, 74, 108, 112, 125, 135, 149, 152, 157, 171, 203, 207, 313, 352, 355, 433, 436, 461, 461, 546, 554, 570, 576, 581, 596, 632, 668, 695, 712, 736]}, "(0, ζ, 0)": {"ζ = 0": [0, 0, 0, 116, 128, 133, 145, 159, 162, 207, 233, 247, 284, 311, 370, 371, 442, 482, 516, 530, 541, 548, 607, 612, 621, 624, 688, 692, 711, 714], "ζ = 1/2*": [28, 54, 94, 121, 125, 127, 133, 145, 159, 190, 222, 232, 297, 359, 360, 365, 452, 469, 493, 536, 542, 564, 597, 602, 603, 628, 677, 691, 712, 728], "ζ = 1": [51, 74, 108, 112, 125, 135, 149, 152, 157, 171, 203, 207, 313, 352, 355, 433, 436, 461, 461, 546, 554, 570, 576, 581, 596, 632, 668, 695, 712, 736]}, "(0, 0, ζ)": {"ζ = 0": [0, 0, 0, 116, 128, 133, 142, 159, 162, 207, 231, 239, 284, 311, 370, 375, 440, 482, 516, 530, 539, 541, 607, 612, 624, 650, 687, 688, 711, 714], "ζ = 1/4*": [63, 66, 115, 119, 145, 166, 178, 192, 195, 202, 210, 224, 308, 364, 372, 422, 440, 481, 481, 517, 538, 542, 598, 610, 624, 626, 650, 674, 707, 733], "ζ = 1/2": [104, 134, 142, 149, 152, 159, 164, 186, 220, 230, 251, 259, 290, 395, 417, 423, 442, 456, 498, 501, 505, 515, 574, 593, 609, 624, 628, 646, 726, 752]}}, "density_of_states": {"bin_width_cm-1": 40, "percent_of_modes": [0, 2, 7, 12, 9, 8, 2, 3, 3, 4, 5, 6, 4, 7, 6, 9, 5, 5, 3]}, "mean_frequency_cm-1": 385, "mean_frequency_by_element_cm-1": {"Mn": 167, "Pt": 190, "O": 520}, "debye_temperature_of_the_mean_frequency_K": 739, "widest_gap_cm-1": 19, "branch_groups": [{"branches": 12, "range_cm-1": [0, 265], "kinetic_energy_percent": {"Pt": 68, "Mn": 24}}, {"branches": 18, "range_cm-1": [284, 752], "kinetic_energy_percent": {"O": 95}}], "zero_point_energy_meV_per_atom": 71.7, "vibrational_free_energy_meV_per_atom": {"50 K": 72, "100 K": 70, "200 K": 62, "298 K": 46, "600 K": -36, "1000 K": -200}, "vibrational_entropy_J_per_K_mol_atoms": {"50 K": 1.1, "100 K": 4.6, "200 K": 11.9, "298 K": 18.4, "600 K": 33.0, "1000 K": 45.0}, "isochoric_heat_capacity_J_per_K_mol_atoms": {"50 K": 2.8, "100 K": 7.4, "200 K": 14.1, "298 K": 18.3, "600 K": 22.8, "1000 K": 24.1}, "isochoric_specific_heat_at_298_K_J_per_g_K": 0.249, "mean_on_site_force_constant_N_per_m": {"Mn": 102, "Pt": 577, "O": 275}, "rms_displacement_along_one_axis_at_298_K_Å": {"Mn": 0.084, "Pt": 0.051, "O": 0.068}, "rms_displacement_along_one_axis_at_0_K_Å": {"Mn": 0.045, "Pt": 0.024, "O": 0.049}, "rms_displacement_by_axis_at_298_K_Å": {"Mn": {"a": 0.101, "b": 0.075, "c": 0.073}, "Pt": {"a": 0.049, "b": 0.05, "c": 0.053}, "O": {"a": 0.066, "b": 0.066, "c": 0.07}}}, "structure": {"cell": {"a": 7.153, "b": 10.042, "c": 3.185}, "sites": [["Mn", "2a", 0, 0, 0], ["Pt", "2b", 0.5, 0, 0], ["Pt", "4f", 0.25, 0.25, 0.5], ["O", "4j", 0, 0.1534, 0.5], ["O", "8p", 0.2102, 0.372, 0]], "relaxed_in": "r²SCAN+U (U = 1.7 eV on Mn)", "starting_structure": "a calculated one from the Materials Project"}, "ground_state": {"method": "r²SCAN+U", "program": "dft", "energy_above_hull_meV_per_atom": 0, "magnetic_order": "antiferromagnetic"}, "notes_on_the_results": {"notes": ["The optical frequencies at Γ are without the shift of the longitudinal modes, which takes none above the highest.", "The zone's boundary is listed only where a wave doubles the cell. The softest mode there has 84% of its kinetic energy on Pt and 16% on O, and moves the atoms mostly along c.", "The forces are those of its calculated antiferromagnetic order at 0 K."]}, "run_times": {"this_property": ["r²SCAN+U single point, 66 runs (spin-polarised): from 25 s (20 atoms, 256 k-points) to 5.1 min (40 atoms, 128 k-points) on 16 vCPUs, summing to 2.5 h.", "PBEsol+U single point, 4 runs (20 atoms, spin-polarised): from 9 s (3×3×3 k-mesh, light settings) to 17 s (48 k-points) on 4 vCPUs (AMD EPYC), summing to 45 s.", "PBEsol+U single point, 2 runs (20 atoms, spin-polarised): 11 s (192 k-points) and 12 s (6×6×6 k-mesh) on 16 vCPUs (AMD EPYC).", "PBEsol+U search for the lowest filling of the orbitals, 2 runs (20 atoms, 16 k-points, spin-polarised, light settings): 9 to 10 s each on 4 vCPUs (AMD EPYC).", "PBEsol+U relaxation (20 atoms, 75 k-points, spin-polarised, 5 steps): 20 s on 16 vCPUs (AMD EPYC).", "PBEsol+U single point with band energies, 3 runs (20 atoms, 192 k-points, spin-polarised): from 12 s (bands at 10 k-points) to 25 s (bands at 103 k-points) on 16 vCPUs (AMD EPYC), summing to 53 s.", "PBEsol+U DFPT permittivity and Born charges with their ground state (20 atoms, 192 k-points, 8×8×8 k-mesh for the field's response in a reduced basis, spin-polarised): 6.3 min on 32 vCPUs (AMD EPYC).", "phonopy, phonon spectrum and thermal properties from given force constants (10 atoms): 3 s on 4 vCPUs (AMD EPYC).", "phonopy, phonon density of states from given force constants (10 atoms): 2 s on 4 vCPUs (AMD EPYC).", "phonopy, phonon dispersion from given force constants (10 atoms): 2 s on 4 vCPUs (AMD EPYC).", "Together these used 43 vCPU-hours."]}}